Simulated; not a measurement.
{"formula": "Hf3ZrO8", "space_group": "P-1", "property": "band gap under pressure", "method": {"name": "r²SCAN, from cells of slightly less and more volume with the shape and atoms relaxed, at 0 K", "program": "dft", "known_error": "In our tests of r²SCAN on nine mostly stiff crystals without moments, the gap's dE/d ln V was on average 1.0 eV from the measured one and its dE/dP 7 meV per GPa, though a soft crystal's error per GPa can be many times that."}, "notes": ["The slopes leave out spin–orbit coupling, which can change them.", "The remaining notes are on the crystal's structure and ground state.", "The gap in r²SCAN is typically 20 to 30% too narrow, by our tests."], "caution": "Some of these results are doubtful; see the notes after them.", "values": {"gap_slope_with_pressure_meV_per_GPa": null, "gap_slope_with_log_volume_eV": null, "least_direct_gap_slope_with_log_volume_eV": null, "hydrostatic_bulk_modulus_GPa": 190}, "structure": {"cell": {"a": 5.124, "b": 5.304, "c": 10.385, "alpha": 89.94, "beta": 89.92, "gamma": 80.54}, "sites": [["Hf", "2i", 0.2232, 0.2082, 0.4791], ["Hf", "2i", 0.2236, 0.2084, 0.9794], ["Hf", "2i", 0.2244, 0.7089, 0.7712], ["Zr", "2i", 0.224, 0.7088, 0.2711], ["O", "2i", 0.0497, 0.9791, 0.1281], ["O", "2i", 0.0504, 0.4769, 0.1206], ["O", "2i", 0.0526, 0.9777, 0.6284], ["O", "2i", 0.0536, 0.4797, 0.6207], ["O", "2i", 0.4289, 0.3458, 0.8335], ["O", "2i", 0.4303, 0.342, 0.3333], ["O", "2i", 0.4306, 0.844, 0.4175], ["O", "2i", 0.4314, 0.8451, 0.9164]], "relaxed_in": "r²SCAN", "starting_structure": "an ordered model of a disordered alloy, made by putting other elements into a structure from the Materials Project or the Crystallography Open Database and relaxing it with the learned potential PET-OMat"}, "ground_state": {"method": "r²SCAN", "program": "dft", "energy_above_hull_meV_per_atom": 0, "band_gap_eV": 4.43, "band_gap_with_spin_orbit_eV": 4.43, "magnetic_order": "none"}, "notes_on_the_results": {"notes": ["With 2% less and more volume (steps of 0.02 in ln V), and the shape and atoms relaxed, the pressure changes by +3.58 and −4.01 GPa, which is a bulk modulus of 190 GPa. Each 1% of volume changes a by 0.41%, b by 0.55% and c by 0.07%, and the angles too.", "The r²SCAN gap changes by +61 meV when squeezed and by +1 meV when stretched. Those make no single slope. The squeezed side alone gives a dE/d ln V of −3.03 eV and the stretched side 0.07, and neither counts as a result.", "The least direct gap changes by +62 meV when squeezed and by −3 meV when stretched. Those make no single slope. The squeezed side alone gives a dE/d ln V of −3.11 eV and the stretched side −0.16, and neither counts as a result."]}, "run_times": {"this_property": ["r²SCAN relaxation in a fixed cell, 11 runs (24 atoms, 144 k-points): from 27 s (3 steps) to 1.9 min (5 steps) on 16 vCPUs, summing to 11 min.", "r²SCAN single point with band energies, 3 runs (24 atoms, 40 k-points, bands at 59 k-points): 12 to 14 s each on 16 vCPUs (AMD EPYC), summing to 40 s.", "Together these used 3.0 vCPU-hours."]}}